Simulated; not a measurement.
{"formula": "Cd4Te3Se", "space_group": "R3m", "property": "piezoelectric response", "method": {"name": "r²SCAN+rVV10, from the Berry phases and stresses of strained cells, the Born charges and the vibrations at Γ, at 0 K, with the response to a field in r²SCAN", "program": "dft", "known_error": "In our tests of r²SCAN on three crystals like wurtzite, d₃₃ was 2 to 20% from the measured one, and a soft crystal's coefficients, or those whose electrons' and atoms' parts largely cancel, can be much further off."}, "notes": ["The coefficients are the independent ones of one domain, in Voigt's notation, with x along a and y in the plane of a and b. e is for a held strain, and d for a free crystal.", "The values leave out spin–orbit coupling.", "The remaining notes are on the crystal's structure and ground state.", "Without spin–orbit coupling, a narrow gap in r²SCAN+rVV10 of a compound of Sb, Te, Hg or Tl can be too wide as well as too narrow.", "With spin–orbit coupling a gap in r²SCAN+rVV10 is usually too narrow, so it needn't be nearer the real one than the gap without."], "caution": "Some of these results are doubtful; see the notes after them.", "values": {"largest_longitudinal_e_C_per_m2": 0.16, "largest_longitudinal_d_pC_per_N": 3.6, "largest_shear_d_pC_per_N": 5.8, "size_of_hydrostatic_d_pC_per_N": 0.5, "largest_longitudinal_g_mV_m_per_N": 38.6, "largest_thickness_coupling_k2_percent": 0.4, "largest_shear_thickness_coupling_k2_percent": 0.7, "largest_clamped_film_e31f_C_per_m2": 0.13, "largest_harvesting_figure_GPa": 0.2, "e_C_per_m2": {"e15": 0.07, "e22": -0.09, "e31": 0.04, "e33": -0.16}, "d_pC_per_N": {"d15": 3.6, "d22": -2.0, "d31": 1.5, "d33": -3.6}, "elastic_constants_GPa": {"C11": 67.3, "C12": 35.4, "C13": 31.8, "C33": 71.5, "C44": 11.7, "C14": 5.6}}, "structure": {"cell": {"a": 4.536, "c": 44.43}, "sites": [["Cd", "3a", 0, 0, 0], ["Cd", "3a", 0, 0, 0.2473], ["Cd", "3a", 0, 0, 0.4948], ["Cd", "3a", 0, 0, 0.7424], ["Te", "3a", 0, 0, 0.184], ["Te", "3a", 0, 0, 0.4315], ["Te", "3a", 0, 0, 0.9364], ["Se", "3a", 0, 0, 0.6829]], "relaxed_in": "r²SCAN+rVV10", "starting_structure": "a calculated one from the Alexandria database"}, "ground_state": {"method": "r²SCAN+rVV10", "program": "dft", "energy_above_hull_meV_per_atom": 14, "magnetic_order": "none"}, "notes_on_the_results": {"notes": ["The longitudinal e is largest in size along c, at −0.16 C/m². Of that, +0.71 comes from the electrons with the atoms held, and −0.87 from the atoms' shifts, to which the vibration at 144 cm⁻¹ (54% Te and 45% Cd, by kinetic energy) gives −0.61.", "A plate's most nearly longitudinal thickness vibration has a coupling k² of up to 0.4%, with the plate's normal along c. Along it, the static permittivity with the cell held is 10.5, and the stiffness against stretching is 71 GPa. A shear thickness vibration's k² is up to 0.7%, with the normal along (x, y, z) = (0.00, −0.58, 0.81). Its motion is along (x, y, z) = (0.00, 0.81, 0.58), with an e of 0.11 C/m² in size and a stiffness at zero field of 19.8 GPa. The static permittivity along that normal is 10.5.", "In a film that its substrate holds in the plane, the transverse coefficient e₃₁,f, which is the charge on its faces for a stretch in the plane, is up to 0.13 C/m² in size, with the film's normal along (x, y, z) = (0.00, −0.94, 0.35). With that normal, e₃₁,f is −0.13 C/m² for a stretch along (x, y, z) = (0.00, 0.35, 0.94), against −0.12 for one across that. Of the −0.13, +0.68 comes from the electrons with the atoms held, and −0.81 from the atoms' shifts, to which the vibration at 145 cm⁻¹ (51% Cd, 37% Te and 12% Se, by kinetic energy) gives −0.60. The harvesting figure e₃₁,f²/ε is up to 0.2 GPa, with the normal along (x, y, z) = (0.00, −0.94, 0.35), where the film's relative permittivity is 10.6.", "In size, the largest longitudinal d is 3.6 pC/N, along c. The largest voltage coefficient g of a plate with electrodes on its faces, which is d over the free crystal's permittivity, both along its normal, is 38.6 mV m/N, along c. The largest shear coefficient of any cut is 5.8 pC/N in size, with the field along (x, y, z) = (0.00, −0.57, 0.82), and the shear in a plane that contains the field. The hydrostatic coefficient, which is the polarisation that an equal pressure on all sides gives, is 0.5 pC/N in size. For a field along the polar axis, in whichever sense gives the larger result, the least of the three principal strain coefficients is −1.5 pC/N.", "The electrons' and the atoms' parts largely cancel, so e and the figures that follow from it are rough.", "The remaining notes are on the crystal's structure and ground state.", "Another structure of this formula, one from the Materials Project in space group Pmm2, lies 6 meV per atom below the crystal."]}, "run_times": {"this_property": ["r²SCAN+rVV10 finite-difference Γ-point phonons with their ground state (8 atoms, 128 k-points): 89 s on 16 vCPUs (AMD EPYC).", "r²SCAN DFPT permittivity and Born charges with their ground state (8 atoms, 128 k-points, 432-point k-mesh for the density and further k-points of its own for the field's response): 1.9 min on 16 vCPUs (AMD EPYC).", "r²SCAN+rVV10 single point with Berry-phase polarisation, 5 runs (8 atoms, 10×10×10 k-mesh): 87 s to 3.1 min each on 16 vCPUs (AMD EPYC), summing to 13 min.", "Together these used 4.4 vCPU-hours."]}}